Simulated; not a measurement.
{"formula": "C13H17N3O4", "space_group": "P-1", "property": "orbital make-up of the electronic states", "method": {"name": "r²SCAN+rVV10, with Löwdin's projections of the states", "program": "our DFT code", "known_error": "In our tests on 61 crystals, our DFT code and VASP agreed within 0.05 eV on a centre and 1 point on a share nine times in ten, but another choice of orbitals often changes a share by 10 to 60% of itself, and typically moves a centre by 0.1 eV, or by 0.3 for an early metal's d and 0.7 for a metal's p."}, "notes": ["Our DFT code projects the states on free atoms' orbitals, made orthogonal by Löwdin's method, and our own script averages over energy, so counts and shares are approximate.", "A shell's centre is the mean energy of the middle 80% of its filled states, over all its element's atoms, and its marks are the means around their 10% and 90% points. Its count includes its share of the bonds, so a formally empty shell has one too.", "Energies are from the valence-band top, and states are counted down to −12 eV. A shell may have gaps between its marks, so its centre is a mean and needn't be a level. Weight in a distant band can pull a mark far out, and the centre too.", "The shares of the highest filled and the lowest empty state are means over any states that are degenerate with them. Those within 0.3 eV can differ, since a flatter band nearby can outweigh that state.", "The rest of the states lies in shells that aren't named, such as most elements' outer s, or in no orbital, as between the atoms.", "The remaining notes are on the crystal's structure and ground state.", "In a crystal of molecules, the gap in r²SCAN+rVV10 was typically 35 to 45% narrower than by G₀W₀ in our tests."], "caution": "Some of these results are doubtful; see the notes after them.", "values": {"filled_shells": {"C 2p": {"electrons_per_atom": 2.6, "centre_eV": -5.82, "lower_mark_eV": -9.4, "upper_mark_eV": -2.7}, "H 1s": {"electrons_per_atom": 0.6, "centre_eV": -5.82, "lower_mark_eV": -9.2, "upper_mark_eV": -3.9}, "O 2p": {"electrons_per_atom": 4.7, "centre_eV": -3.56, "lower_mark_eV": -7.0, "upper_mark_eV": -1.0}, "N 2p": {"electrons_per_atom": 3.1, "centre_eV": -6.14, "lower_mark_eV": -10.7, "upper_mark_eV": -1.5}}, "shares_within_0.3_eV_of_the_valence_band_top_percent": {"C 2p": 55, "O 2p": 33, "N 2p": 7, "H 1s": 2, "the rest": 3}, "shares_within_0.3_eV_of_the_conduction_band_bottom_percent": {"C 2p": 74, "O 2p": 17, "H 1s": 3, "N 2p": 1, "the rest": 5}, "shares_of_the_highest_filled_state_percent": {"C 2p": 56, "O 2p": 32, "N 2p": 8, "H 1s": 2, "the rest": 2}, "shares_of_the_lowest_empty_state_percent": {"C 2p": 74, "O 2p": 18, "H 1s": 3, "N 2p": 1, "the rest": 5}}, "structure": {"cell": {"a": 8.004, "b": 9.789, "c": 10.214, "alpha": 116.79, "beta": 111.1, "gamma": 92.03}, "sites": [["C", "2i", 0.0054, 0.1941, 0.4605], ["C", "2i", 0.0293, 0.7625, 0.3047], ["C", "2i", 0.0672, 0.177, 0.6085], ["C", "2i", 0.1076, 0.2795, 0.3019], ["C", "2i", 0.1395, 0.7071, 0.5267], ["C", "2i", 0.1619, 0.6892, 0.3766], ["C", "2i", 0.2706, 0.8918, 0.083], ["C", "2i", 0.3183, 0.7668, 0.6726], ["C", "2i", 0.3229, 0.1963, 0.4753], ["C", "2i", 0.3369, 0.1222, 0.0614], ["C", "2i", 0.3712, 0.6788, 0.75], ["C", "2i", 0.3933, 0.3491, 0.0329], ["C", "2i", 0.4306, 0.913, 0.7278], ["H", "2i", -0.0068, 0.3368, 0.2896], ["H", "2i", 0.0131, 0.7649, 0.196], ["H", "2i", 0.0529, 0.9203, 0.6507], ["H", "2i", 0.0632, 0.1599, 0.2], ["H", "2i", 0.0788, 0.5882, 0.4939], ["H", "2i", 0.1361, 0.9138, 0.0772], ["H", "2i", 0.1752, 0.1171, 0.6354], ["H", "2i", 0.2239, 0.3484, 0.3092], ["H", "2i", 0.2121, 0.3891, 0.553], ["H", "2i", 0.2527, 0.8026, 0.963], ["H", "2i", 0.2753, 0.0711, 0.3869], ["H", "2i", 0.2699, 0.386, 0.044], ["H", "2i", 0.3308, 0.8506, 0.1682], ["H", "2i", 0.3637, 0.2752, 0.9057], ["H", "2i", 0.3816, 0.2123, 0.5965], ["H", "2i", 0.4273, 0.2532, 0.4595], ["H", "2i", 0.4963, 0.548, 0.9107], ["O", "2i", 0.1839, 0.0769, 0.9477], ["O", "2i", 0.268, 0.621, 0.3263], ["O", "2i", 0.2726, 0.5519, 0.7128], ["O", "2i", 0.3881, 0.9967, 0.6644], ["N", "2i", 0.1654, 0.2724, 0.4538], ["N", "2i", 0.3972, 0.0372, 0.1387], ["N", "2i", 0.4555, 0.2614, 0.1178]], "relaxed_in": "r²SCAN+rVV10", "starting_structure": "a measured one from the Crystallography Open Database"}, "ground_state": {"method": "r²SCAN+rVV10", "program": "our DFT code", "energy_above_hull_meV_per_atom": 185, "magnetic_order": "none"}, "notes_on_the_results": {"notes": ["What a shell has below the lowest energy that is counted, as in the 2s bands of N, O and F, is left out, so its count can be short. That limit may run through a band here, so the marks and centres of N 2p may depend on it.", "The remaining notes are on the crystal's structure and ground state.", "Its volume ends 5% smaller than in the measured structure from which it began. The calculation leaves out thermal and zero-point expansion."]}, "run_times": {"this_property": ["Our DFT code, r²SCAN+rVV10 single point with density of states (74 atoms, 36 k-points, 392-point k-mesh for the density of states): 5.8 min on 16 vCPUs (Intel Xeon)."]}}